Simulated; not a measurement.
{"material": "amorphous Sc₀.₆Ta₀.₄O₁.₉ on 4H-SiC", "family": "amorphous insulators on GaN and silicon carbide", "design": {"channel": "4H-SiC", "host": "Sc", "guest": "Ta", "share": 0.4, "nitrogen": 0}, "what": "band alignment of amorphous Sc₀.₆Ta₀.₄O₁.₉ on 4H-SiC(0001)", "method": "The line-up is the mean of 10 stacks in r²SCAN, and the insulator's edges are the median of 6 vibrating cells in dielectric-dependent PBE0. All were quenched with the learned potential PET-MAD. The channel's edges are HSE06's, with spin–orbit coupling. The code is our DFT code, but for the channel's lattice and spin–orbit shift and the permittivity, which are VASP's. The interfaces are abrupt, with no interlayer. A stack has a gap if r²SCAN gives it over 0.3 eV at its one k-point. The others are averaged in, and the barriers are unsound if they are the majority. The optical permittivity is from r²SCAN in VASP.", "check_against_measurements": {"summary": "Barriers for holes were compared with 18 photoemission values from three groups, mostly of simple oxides on GaN. A change of insulator within one group's values was 0.63 eV off, against 1.03 eV for predicting no change, but among the metal oxides alone it was hardly better than predicting no change. Barriers for electrons failed the same check (1.6 eV off, no better than no change), and oxynitrides, the interface's own dipole and the other properties are unchecked.", "properties": {"barrier for holes": {"bar": "missed, with an error in a change of 0.63 eV, where 0.5 was allowed and predicting no change gives 1.03", "least_change_taken_as_resolved": "0.65 eV"}}, "failed": {"barrier for electrons": "an error in a change of 1.63 eV, against a bar of 0.50 and 1.60 for predicting no change"}}, "known_limit": "Against 12 measured cases on GaN and SiC, ten of this method's conduction edges were within about 0.8 eV, as often high as low. MgO's was about 3 eV too low, and that of an oxide of Al and Ti 1.5 eV too high. So a change in the barrier for electrons between insulators was no better than predicting none.", "caveats": ["By our own rule, a cell is partly crystallised if its cations' strongest Bragg peak is over half a perfect crystal's. Glassy ones have 0.15 to 0.4 of it, and some lie between.", "The hybrid's gaps of these glasses can miss those of real films by about 2 eV either way. Silica's is 9.9 eV against a measured 8.9 (Afanas'ev and Stesmans, 2000), and MgO's barriers on GaN are 2.3 eV for holes and 0.1 for electrons, against a measured 1.2 and 2.8 (Supardan and colleagues, 2019)."], "percent_of_stacks_with_a_gap": 100.0, "channel_gap_ev": 3.137, "values": {"electron_barrier_ev": 0.576, "hole_barrier_ev": 2.059, "insulator_gap_ev": 5.772, "density_g_cm3": 5.286, "optical_permittivity": 3.928}, "standard_errors_of_sampling": {"electron_barrier_ev": 0.093, "hole_barrier_ev": 0.085, "insulator_gap_ev": 0.101, "density_g_cm3": 0.055, "optical_permittivity": 0.047}, "partly_crystallised_but_counted_with_the_rest": {"stacks": "0 of 10", "cells_of_the_glass": "0 of 6"}, "definitions": "The barrier for holes is the channel's valence edge less the insulator's, and that for electrons is the insulator's conduction edge less the channel's. By our own rule, the glass's valence edge passes over one filled level for every 20 anions, which in oxides usually puts it 0.2 to 0.7 eV under the highest, and with nitrogen can put it further. Its conduction edge passes over up to as many empty levels that are spread over fewer than ten atoms.", "run_times": ["r²SCAN and HSE06 on the channel's crystal in our DFT code (8 atoms): 8 s on 16 vCPUs (Intel Xeon).", "melt, quench and vibrations of the glass with PET-MAD, 6 runs (104 atoms): 848 to 2,731 s each on 4 vCPUs (AMD EPYC, Intel Xeon).", "r²SCAN relaxation of the glass in our DFT code, 6 runs (104 atoms): 116 to 658 s each on 16 vCPUs (AMD EPYC, Intel Xeon).", "levels of the glass in our DFT code, once with HSE06 and twice with dielectric-dependent PBE0, 6 runs (104 atoms): 251 to 586 s each on 16 vCPUs (AMD EPYC, Intel Xeon).", "melt and quench of the insulator on the channel with PET-MAD, 10 runs (273 atoms): 531 to 1,534 s each on 16 vCPUs (AMD EPYC, Intel Xeon).", "r²SCAN relaxation of the stack in our DFT code, 10 runs (369 atoms): 210 to 668 s each on 16 vCPUs (Intel Xeon)."]}